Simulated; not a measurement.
{"formula": "CaGe2", "space_group": "R-3m", "property": "plasma frequency and Fermi velocity", "method": {"name": "r²SCAN", "program": "The DFT code and BoltzTraP2 26.3.1", "known_error": "In our tests on 28 metals, its plasma frequencies missed the measured ones by 13% in the median and were mostly too high, most of all in the magnets Fe and FeSn, at 1.7 and 2.6 times the measured."}, "notes": ["BoltzTraP2 interpolated the bands from 198 irreducible k-points. The sums over the Fermi surface are at 300 K, without spin–orbit coupling. The plasma frequency is Drude's, unscreened. All electrons are taken to have one mean free path λ, which isn't calculated. Correlations that make electrons heavier are left out."], "caution": "Some of these results are doubtful; see the notes after them.", "values": {"plasma_frequency_eV": 1.47, "rms_fermi_velocity_1e5_m_per_s": 3.99, "resistivity_times_mean_free_path_1e-16_ohm_m2": 105, "lowest_plasma_frequency_eV": 1.33, "highest_plasma_frequency_eV": 1.53, "resistivity_times_mean_free_path_along_best_axis_1e-16_ohm_m2": 93.6, "resistivity_times_mean_free_path_along_worst_axis_1e-16_ohm_m2": 141}, "structure": {"cell": {"a": 3.999, "c": 30.387}, "sites": [["Ca", "6c", 0, 0, 0.0808], ["Ge", "6c", 0, 0, 0.1847], ["Ge", "6c", 0, 0, 0.3502]], "relaxed_in": "r²SCAN", "starting_structure": "a calculated one from the Materials Project"}, "ground_state": {"method": "r²SCAN", "program": "dft", "energy_above_hull_meV_per_atom": 0, "magnetic_order": "none"}, "notes_on_the_results": {"notes": ["The plasma frequency is 1.53 eV in the ab plane and 1.33 along c, with a root mean square of 1.47.", "The resistivity times λ is 93.6 × 10⁻¹⁶ Ω m² in the ab plane and 141 along c, with a harmonic mean of 105.", "In this method it has few carriers, whose number rests on a slight overlap of the bands, so these figures are only rough."]}, "run_times": {"this_property": ["r²SCAN single point with band energies, 2 runs (6 atoms, 392 k-points): 13 s (bands at 72 k-points) and 21 s (bands at 198 k-points) on 4 vCPUs (AMD EPYC).", "r²SCAN single point with band energies (6 atoms, 392 k-points, bands at 320 k-points): 10 s on 16 vCPUs (AMD EPYC).", "BoltzTraP2, band interpolation and Boltzmann transport, 2 runs (6 atoms, 4 bands): 5 s (198 irreducible k-points) and 6 s (72 irreducible k-points) on 4 vCPUs (Intel Xeon).", "Together these used 5.7 vCPU-minutes."]}}